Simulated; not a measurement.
{"formula": "Ni2PtS4", "space_group": "Imma", "property": "magnetic ground state among collinear orders", "method": {"name": "r²SCAN", "program": "dft", "known_error": "On metals of V to Ni other than oxides and halides in our tests, it told rightly whether a magnet has a net moment or is an antiferromagnet in 82 of 96, made strong magnets' net moments 14% too large on average, and gave moments to 13 of 22 that have no magnetic order. Its competing phases and elements may have used any of our builds. Put on one zero, their energies agreed within 0.13 meV per atom in nine of ten, but about one magnetic run in fifty ended in another state."}, "notes": ["The moments are spins alone, and a site's is that within a sphere whose radius is about 0.4 of its atom's shortest bond.", "A label such as Ni1 counts that element's sites, in the structure's order.", "The values with spin–orbit coupling rest on a further run, with no atom moved and the spins started along c. All the others leave it out.", "The polarisation is averaged over about 0.1 eV.", "Without a U, r²SCAN can turn an insulating sulfide or selenide with moments into a metal, as r²SCAN did GaV₄S₈ in our tests, though most such metals had no gap in HSE06 either.", "r²SCAN can give a metal moments that are too large, or that the real one lacks, and can choose the wrong order."], "caution": "Some of these results are doubtful; see the notes after them.", "structure": {"cell": {"a": 6.76, "b": 6.909, "c": 9.694}, "sites": [["Ni", "4c", 0.25, 0.25, 0.25], ["Ni", "4e", 0, 0.25, 0.6295], ["Pt", "4a", 0, 0, 0], ["S", "8h", 0, 0.0185, 0.2464], ["S", "8i", 0.2419, 0.25, 0.009]], "relaxed_in": "r²SCAN", "starting_structure": "a calculated one from the Alexandria database"}, "values": {"magnetic_order": "ferrimagnetic", "kind_of_order_is_decided_in_this_method": true, "net_moment_μB_per_formula_unit": 0.0, "site_moments_μB": {"Ni1": 0.84, "Ni2": -0.73}, "spin_polarisation_at_fermi_level_percent": 98, "whole_band_gap_of_the_insulating_spin_eV": 0.47, "with_spin_orbit": {"sizes_of_spin_moments_μB": {"Ni": {"from": 0.72, "to": 0.83}}}, "without_it_on_the_same_k_points": {"sizes_of_spin_moments_μB": {"Ni": {"from": 0.72, "to": 0.83}}}, "list_of_orders": [{"order": "the ground state's order (spins opposed in none of the Ni1–Ni1 pairs at 3.38 Å, all of the Ni1–Ni2 pairs at 4.02 Å and none of the Ni1–Ni1 pairs at 5.95 Å)", "energy_meV_per_magnetic_atom": 0}, {"order": "spins opposed in half of the Ni1–Ni1 pairs at 3.38 Å, 3/4 of the Ni1–Ni2 pairs at 4.02 Å and half of the Ni1–Ni1 pairs at 5.95 Å (0.5 to 0.8 μB on Ni)", "energy_meV_per_magnetic_atom": 30}, {"order": "spins opposed in none of the Ni1–Ni1 pairs at 3.38 Å, half of the Ni1–Ni2 pairs at 4.02 Å and half of the Ni1–Ni1 pairs at 5.95 Å (0.5 μB on Ni)", "energy_meV_per_magnetic_atom": 37}]}, "ground_state": {"method": "r²SCAN", "program": "dft", "energy_above_hull_meV_per_atom": 17}, "notes_on_the_results": {"notes": ["By their coarse meshes of k-points, the list's energies can be several meV off.", "Spins are parallel out to 3.38 Å, and opposed in all of the Ni1–Ni2 pairs at 4.02 Å and in all at 4.05 Å.", "This is the lowest state found from 14 collinear starts. The list's distances and energies, per Ni, are from rougher runs with fewer k-points, on the structure relaxed from parallel spins. Some spins of a parallel start turned over by themselves, so there is no relaxed parallel state to compare with. The list leaves out further states, from +40 up.", "It is a half-metal, with its gap in the spin of the negative moments."]}}